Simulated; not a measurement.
{"material": "amorphous SiO₂/largely crystalline HfO₂ with an oxide layer of 75% Dy and 25% Al", "family": "dipole layers between amorphous silica and largely crystalline hafnia", "design": {"dopant": "Dy", "codopant": "Al", "share": 25}, "added_cations_1e14_per_cm2": {"Al": 1.81, "Dy": 5.44}, "method": "Learned potentials made this structure. NEP89 quenched the two films, and PET-MAD relaxed them, and then, with every mass set to 25 u, melted the middle of the stack at 5000 K, held it at 3200 K for 4.5 ps, cooled it to 1400 K in 9 ps and then to 100 K, and relaxed it. r²SCAN in our DFT code at 500 eV (PAW, Γ point, dipole correction) then relaxed it for up to 12 steps, towards 0.12 eV/Å. Atoms tagged 0 stayed where the potentials put them, and those tagged 2 moved as one body. The undoped stacks' and crystalline oxides' values were calculated beforehand in our DFT code, with the same PAW files. A threshold shift is the vacuum step of a blank, which is the same stack with a layer of HfO₂, less this stack's. The learned potential is poor for open 4f shells, so it melted Y in place of Dy, and only the DFT relaxation tells the two apart. There Dy is trivalent, with its 4f electrons held in the core, so their levels are left out of the gap.", "check_against_measurements": "This method missed its check: for six elements, differences between mean shifts were 0.32 V off, where 0.25 was allowed and predicting no change gives 0.44. That supports a large change's direction, and not its size. The other quantities are unchecked. Measured with Al alone, in other stacks: +40 mV for each 10¹⁴/cm² (Suarez-Segovia et al., IEEE Electron Device Letters), and +0.12 V for 0.56 nm of its oxide (Zheng et al., IEEE Transactions on Electron Devices, 2022). Measured with Dy alone, in other stacks: about −0.25 V from a 1 nm cap, of which an unknown share reached the interface (Van Elshocht et al., Journal of Vacuum Science and Technology B 27, 209, 2009).", "limits": "There is no silicon channel, gate metal or fixed charge, and the layer was put at the interface by hand. The potentials have no explicit long-range electrostatics. PET-MAD's energies favour large dipoles more than r²SCAN's do, so it probably exaggerates differences between layers. The slab's free faces can set its gap. The melt's height is fixed by an assumed volume for each oxide, which the added thickness mostly repeats.", "note": "This is one small glass. Its step scatters from glass to glass by 0.6 to 1.2 V, depending on the layer, so only the mean of many is a prediction. A state's shares are as our DFT code divides it among the atoms, and another division would give other shares.", "caution": "Some of these results are doubtful; see the notes after them.", "zero_of_the_shifts": "The blank only adds HfO₂ to HfO₂, which should shift nothing, yet its vacuum step lies 0.26 ± 0.05 V from that of the stack with no layer, for an unknown cause. So the zero of these shifts is unsure by about that much, and those from the blank were mostly more negative than the measured ones.", "threshold_shift_of_all_cells_V": {"mean": -0.287, "standard_error": 0.082, "cells": 128, "mean_from_the_stack_with_no_layer": -0.023}, "r2SCAN": {"vacuum_step_hafnia_less_silica_eV": -3.044, "slab_gap_eV": 2.436, "highest_filled_state_shares": {"O": 0.95, "Si": 0.03, "Hf": 0.0, "Dy": 0.02, "Al": 0.0}, "lowest_empty_state_shares": {"O": 0.4, "Si": 0.0, "Hf": 0.6, "Dy": 0.0, "Al": 0.01}, "threshold_shift_V": 1.941, "largest_force_left_eV_per_angstrom": 0.212, "dopants": {"Al": {"effective_coordination_number": 3.88, "oxygen_bond_angstrom": 1.761, "share_of_its_oxygens_on_Si": 0.38, "share_of_its_oxygens_on_Hf": 0.5}, "Dy": {"effective_coordination_number": 5.11, "oxygen_bond_angstrom": 2.273, "share_of_its_oxygens_on_Si": 0.46, "share_of_its_oxygens_on_Hf": 0.58}}, "Si_O_Si_bridges": 41, "oxygens_on_one_Si": 14, "O_O_bonds": 0}, "structure_from_the_learned_potentials": {"cell_angstrom": [10.5, 10.5, 29.0], "elements": "O Si O Si O O Si Si O Si O Si O O O O Si O O O O Si Si O O O Si O O O O O Si O O O O Si O O O O Si O O Si Si Si O O O Si O O Si O O O O O O Si Si O O O O O Si Si Si Si O O O O O Hf O Hf O Hf O O O O Hf O O O Hf O O O Hf Hf O O O O O Hf O O O Hf O O O O O Hf Hf Hf Hf Hf Hf O O Hf O O O O Hf Hf O Hf O O Hf O Hf O O O O Hf Hf Hf O O O O O O O Dy Al Al O O Dy O O Dy O O Dy Dy O O Dy O", "tags": "11000111100000111010100001100110101010001001010000001100100111111111110012121112111122121221121111122122122212211212212221221212222211112212121111111111111111111111", "positions_angstrom": [[0.378, 8.085, 13.823], [7.239, 3.847, 10.89], [5.775, 4.204, 5.633], [0.482, 7.724, 6.276], [7.397, 4.171, 7.643], [2.778, 3.88, 10.145], [5.712, 10.243, 10.997], [9.648, 7.97, 12.805], [6.292, 3.748, 12.167], [7.151, 4.893, 6.196], [1.87, 5.605, 8.511], [2.647, 4.184, 8.522], [4.549, 8.046, 6.534], [10.038, 4.964, 7.508], [7.053, 2.695, 9.76], [7.249, 5.226, 10.1], [6.32, 6.532, 9.935], [0.224, 9.252, 5.732], [7.472, 7.709, 9.864], [6.677, 8.81, 7.647], [5.615, 0.956, 12.031], [1.114, 0.074, 6.184], [10.056, 5.0, 5.876], [2.691, 8.866, 8.437], [0.391, 0.531, 7.552], [0.73, 4.258, 11.855], [2.28, 3.748, 11.696], [0.072, 7.45, 7.852], [1.223, 1.496, 5.403], [10.127, 5.719, 9.943], [0.339, 0.842, 12.374], [8.544, 4.627, 5.372], [2.963, 9.265, 10.003], [0.797, 4.043, 5.396], [2.466, 2.207, 12.086], [3.434, 2.932, 5.687], [6.959, 10.266, 9.929], [5.918, 7.465, 7.165], [4.088, 4.281, 7.786], [10.306, 6.548, 5.394], [3.486, 6.5, 14.57], [8.363, 1.619, 7.738], [0.286, 5.98, 8.532], [8.79, 3.922, 11.597], [2.669, 10.062, 6.238], [7.662, 6.815, 14.611], [9.507, 0.617, 8.36], [7.537, 9.067, 8.992], [5.611, 6.534, 8.457], [2.092, 7.518, 6.224], [8.942, 9.605, 8.465], [4.738, 3.371, 6.59], [9.575, 9.138, 11.664], [9.758, 0.914, 9.971], [7.131, 2.637, 8.127], [1.788, 3.089, 7.65], [8.231, 8.045, 13.695], [5.706, 2.26, 7.36], [6.842, 6.506, 6.228], [6.365, 6.081, 13.99], [2.003, 0.007, 10.533], [9.559, 0.283, 11.471], [3.226, 4.885, 14.539], [5.922, 9.012, 12.082], [2.977, 4.6, 12.925], [4.457, 9.91, 10.027], [5.261, 6.501, 11.106], [2.809, 8.068, 11.043], [1.944, 0.674, 12.011], [9.932, 5.115, 11.401], [1.808, 2.898, 6.012], [3.081, 8.616, 6.872], [7.158, 3.335, 14.75], [2.099, 9.042, 23.624], [3.836, 5.878, 17.604], [5.6, 9.04, 23.62], [7.058, 7.55, 15.972], [0.04, 6.469, 19.115], [5.852, 5.303, 19.982], [3.85, 2.642, 23.186], [0.475, 0.487, 17.928], [3.862, 1.582, 19.272], [9.682, 9.136, 16.385], [2.125, 0.226, 19.961], [3.852, 4.112, 21.795], [7.352, 4.11, 21.804], [7.358, 0.722, 19.421], [2.108, 6.599, 23.569], [4.007, 3.121, 17.84], [0.349, 4.115, 21.808], [7.349, 2.638, 23.191], [1.95, 2.722, 19.226], [1.078, 7.869, 18.263], [9.099, 6.598, 23.576], [2.42, 4.343, 17.864], [0.245, 1.571, 19.537], [4.77, 8.991, 14.595], [8.919, 7.833, 19.413], [9.854, 2.808, 15.837], [2.103, 3.79, 23.616], [7.354, 1.385, 21.605], [2.258, 9.536, 18.266], [3.858, 6.64, 21.61], [0.342, 1.389, 21.61], [8.862, 2.527, 19.293], [5.602, 5.229, 22.092], [0.347, 9.36, 21.81], [7.352, 6.638, 21.613], [6.428, 7.462, 18.639], [3.848, 9.36, 21.804], [9.098, 3.789, 23.624], [9.252, 4.577, 16.562], [4.155, 6.592, 19.425], [3.851, 7.891, 23.197], [3.295, 10.423, 15.016], [0.349, 7.893, 23.204], [9.1, 5.23, 22.1], [2.256, 5.607, 19.701], [5.601, 1.346, 23.556], [7.35, 7.89, 23.2], [3.848, 1.385, 21.604], [8.736, 5.373, 19.922], [7.352, 9.357, 21.806], [5.601, 6.596, 23.57], [10.089, 0.644, 16.061], [0.348, 2.642, 23.194], [3.718, 8.39, 18.975], [5.601, 10.474, 22.087], [0.352, 6.641, 21.618], [9.098, 9.041, 23.628], [2.098, 10.477, 22.093], [5.597, 3.788, 23.617], [8.159, 8.356, 17.527], [0.349, 4.706, 17.959], [5.503, 0.194, 20.009], [9.512, 6.61, 17.268], [2.098, 1.35, 23.561], [9.098, 10.478, 22.094], [7.352, 3.866, 19.356], [2.103, 5.231, 22.094], [7.538, 10.244, 17.748], [9.096, 1.347, 23.567], [4.655, 4.109, 14.831], [6.153, 2.334, 18.843], [2.676, 8.804, 16.287], [3.601, 0.459, 17.707], [2.191, 4.529, 15.76], [8.858, 2.484, 13.672], [7.508, 6.83, 19.857], [6.099, 4.344, 13.764], [1.338, 0.514, 15.288], [8.851, 5.724, 14.952], [5.663, 2.702, 16.344], [7.495, 4.314, 17.454], [8.455, 0.715, 14.872], [6.52, 10.436, 13.704], [9.612, 6.421, 12.275], [8.307, 0.919, 12.259], [4.26, 7.648, 12.535], [0.682, 7.694, 15.853], [4.926, 1.101, 15.16], [2.816, 10.326, 13.092], [4.67, 7.5, 16.136], [9.202, 0.141, 20.061]]}, "structure_after_r2SCAN": {"cell_angstrom": [10.5, 10.5, 29.0], "elements": "O Si O Si O O Si Si O Si O Si O O O O Si O O O O Si Si O O O Si O O O O O Si O O O O Si O O O O Si O O Si Si Si O O O Si O O Si O O O O O O Si Si O O O O O Si Si Si Si O O O O O Hf O Hf O Hf O O O O Hf O O O Hf O O O Hf Hf O O O O O Hf O O O Hf O O O O O Hf Hf Hf Hf Hf Hf O O Hf O O O O Hf Hf O Hf O O Hf O Hf O O O O Hf Hf Hf O O O O O O O Dy Al Al O O Dy O O Dy O O Dy Dy O O Dy O", "tags": "11000111100000111010100001100110101010001001010000001100100111111111110012121112111122121221121111122122122212211212212221221212222211112212121111111111111111111111", "positions_angstrom": [[0.626, 8.005, 13.511], [7.162, 3.886, 10.809], [5.775, 4.204, 5.633], [0.482, 7.724, 6.276], [7.397, 4.171, 7.643], [2.716, 3.86, 10.142], [5.796, 10.221, 11.01], [9.79, 7.951, 12.643], [6.077, 3.862, 11.959], [7.151, 4.893, 6.196], [1.87, 5.605, 8.511], [2.647, 4.184, 8.522], [4.549, 8.046, 6.534], [10.038, 4.964, 7.508], [7.04, 2.69, 9.745], [7.237, 5.273, 10.052], [6.307, 6.578, 9.93], [0.224, 9.252, 5.732], [7.479, 7.735, 9.882], [6.677, 8.81, 7.647], [5.652, 0.979, 11.97], [1.114, 0.074, 6.184], [10.056, 5.0, 5.876], [2.691, 8.866, 8.437], [0.391, 0.531, 7.552], [0.638, 4.139, 11.883], [2.24, 3.737, 11.684], [0.072, 7.45, 7.852], [1.223, 1.496, 5.403], [10.133, 5.652, 9.921], [0.455, 0.744, 12.364], [8.544, 4.627, 5.372], [2.898, 9.19, 10.009], [0.797, 4.043, 5.396], [2.502, 2.219, 12.133], [3.434, 2.932, 5.687], [6.906, 10.311, 9.825], [5.918, 7.465, 7.165], [4.088, 4.281, 7.786], [10.306, 6.548, 5.394], [3.544, 6.684, 14.418], [8.363, 1.619, 7.738], [0.286, 5.98, 8.532], [8.697, 3.937, 11.563], [2.669, 10.062, 6.238], [7.873, 6.786, 14.448], [9.507, 0.617, 8.36], [7.537, 9.067, 8.992], [5.611, 6.534, 8.457], [2.092, 7.518, 6.224], [8.942, 9.605, 8.465], [4.738, 3.371, 6.59], [9.662, 9.117, 11.513], [9.85, 0.936, 9.94], [7.131, 2.637, 8.127], [1.788, 3.089, 7.65], [8.47, 8.081, 13.651], [5.706, 2.26, 7.36], [6.842, 6.506, 6.228], [6.509, 6.16, 13.879], [2.121, 0.08, 10.466], [9.676, 0.259, 11.407], [3.327, 5.054, 14.37], [6.202, 9.062, 12.102], [2.926, 4.685, 12.835], [4.478, 9.556, 10.302], [5.246, 6.623, 11.1], [2.565, 8.016, 11.027], [2.074, 0.657, 11.984], [9.895, 5.068, 11.36], [1.808, 2.898, 6.012], [3.081, 8.616, 6.872], [7.289, 3.371, 14.388], [2.38, 8.975, 23.204], [4.14, 5.811, 17.342], [5.881, 8.973, 23.199], [7.406, 7.485, 15.89], [0.403, 6.358, 18.82], [6.027, 5.058, 19.607], [4.132, 2.576, 22.766], [0.761, 0.525, 17.552], [4.117, 1.507, 18.866], [10.323, 9.127, 15.972], [2.444, 0.134, 19.563], [4.134, 4.045, 21.375], [7.633, 4.044, 21.384], [7.649, 0.663, 18.973], [2.39, 6.532, 23.148], [4.227, 3.093, 17.525], [0.63, 4.048, 21.387], [7.63, 2.571, 22.77], [2.249, 2.654, 18.956], [1.429, 7.803, 18.059], [9.38, 6.531, 23.155], [2.677, 4.332, 17.656], [0.48, 1.605, 19.148], [5.076, 9.137, 14.544], [9.221, 7.808, 18.938], [10.159, 2.851, 15.506], [2.384, 3.724, 23.195], [7.635, 1.319, 21.184], [2.459, 9.499, 17.848], [4.139, 6.573, 21.189], [0.623, 1.322, 21.189], [9.115, 2.477, 18.92], [5.884, 5.162, 21.672], [0.628, 9.294, 21.39], [7.634, 6.572, 21.193], [6.467, 7.36, 18.586], [4.129, 9.293, 21.383], [9.379, 3.723, 23.203], [9.585, 4.578, 16.285], [4.584, 6.683, 19.044], [4.132, 7.824, 22.776], [3.618, 10.604, 14.882], [0.63, 7.827, 22.783], [9.381, 5.164, 21.679], [2.445, 5.526, 19.406], [5.882, 1.28, 23.136], [7.631, 7.824, 22.78], [4.13, 1.318, 21.184], [8.998, 5.358, 19.52], [7.633, 9.291, 21.385], [5.882, 6.529, 23.149], [10.522, 0.698, 15.655], [0.629, 2.576, 22.774], [4.088, 8.37, 18.218], [5.882, 10.407, 21.666], [0.633, 6.574, 21.198], [9.379, 8.975, 23.208], [2.379, 10.411, 21.672], [5.878, 3.721, 23.196], [8.831, 8.411, 17.015], [0.578, 4.541, 17.791], [5.799, 0.142, 19.588], [10.063, 6.565, 16.842], [2.379, 1.284, 23.14], [9.379, 10.411, 21.673], [7.578, 3.825, 18.986], [2.384, 5.164, 21.673], [7.9, 10.125, 17.355], [9.377, 1.28, 23.146], [4.748, 4.279, 14.664], [6.458, 2.27, 18.372], [2.81, 8.909, 15.894], [3.809, 0.462, 17.255], [2.236, 4.808, 15.585], [9.091, 2.567, 13.472], [7.856, 6.857, 19.464], [6.177, 4.454, 13.548], [1.793, 0.953, 14.976], [9.008, 5.627, 14.688], [5.941, 2.878, 16.084], [7.782, 4.338, 17.116], [8.768, 0.761, 14.708], [6.763, 10.56, 13.617], [9.588, 6.398, 12.184], [8.428, 0.935, 12.162], [4.263, 7.957, 12.373], [1.275, 7.421, 15.394], [5.262, 1.247, 14.96], [3.029, 10.256, 12.957], [4.965, 7.623, 15.998], [9.493, 0.092, 19.648]]}, "notes_on_the_results": {"known_limit": "Where our DFT code holds a lanthanide's 4f shell in the core, it uses pslibrary's PAW files with an added f projector. That projector was set by agreement with VASP, so a repeat in VASP isn't wholly independent. "}, "run_times": ["melt and quench of 2 cells with the learned potential PET-MAD, 64 runs (164 atoms): 2,226 to 5,604 s each on 4 vCPUs (AMD EPYC, Intel Xeon).", "r²SCAN relaxation in our DFT code, 128 runs (164 atoms): 126 to 999 s each on 16 vCPUs (AMD EPYC, Intel Xeon).", "HSE06 single point in our DFT code, 4 runs (164 atoms): 630 to 1,630 s each on 16 vCPUs (AMD EPYC, Intel Xeon)."]}